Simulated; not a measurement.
{"formula": "ScZn2Si2", "space_group": "C2/m", "property": "electric field gradients and quadrupole couplings", "method": {"name": "r²SCAN", "program": "dft", "known_error": "In our tests on 74 crystals, 83 quadrupole couplings of various elements lay typically 10% from the measured ones, and within 25% four times in five, though small ones can be far off."}, "notes": ["The gradients are for atoms at rest. Vzz is the tensor's principal value of largest size. A coupling is the size of eQVzz/h, for the isotope's tabulated quadrupole moment Q (Stone, IAEA, INDC(NDS)-0833, 2021)."], "caution": "Some of these results are doubtful; see the notes after them.", "structure": {"cell": {"a": 6.158, "b": 5.162, "c": 5.574, "beta": 108.33}, "sites": [["Sc", "2a", 0, 0, 0], ["Zn", "4h", 0, 0.2439, 0.5], ["Si", "4i", 0.3601, 0, 0.7916]], "relaxed_in": "r²SCAN", "starting_structure": "a calculated one from the Alexandria database"}, "values": {"sites": {"Sc": {"Vzz_1e21_V_per_m2": 3.63, "asymmetry": 0.31, "Vzz_axis": "at 65° to its shortest bond (to Si)", "isotope": "45Sc", "quadrupole_coupling_size_MHz": 19.3, "highest_NQR_line_MHz": 4.1}, "Zn": {"Vzz_1e21_V_per_m2": 5.62, "asymmetry": 0.39, "isotope": "67Zn", "quadrupole_coupling_size_MHz": 16.6, "highest_NQR_line_MHz": 4.83}, "Si": {"Vzz_1e21_V_per_m2": 3.78, "asymmetry": 0.39}}}, "ground_state": {"method": "r²SCAN", "program": "dft", "energy_above_hull_meV_per_atom": 102, "magnetic_order": "none"}, "notes_on_the_results": {"notes": ["At Zn and Si, a coarser mesh of k-points may change the gradient by up to a quarter, or by 0.04 × 10²¹ V/m² where it is small."]}, "run_times": {"this_property": ["r²SCAN single point with electric field gradients, 2 runs (5 atoms): 11 s (2,400 k-points) and 18 s (4,800 k-points) on 16 vCPUs (AMD EPYC)."]}}